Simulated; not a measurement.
{"formula": "Lu5Ru2O12", "space_group": "C2/m", "property": "dielectric response", "method": {"name": "r²SCAN finite displacements for the vibrations and the Born charges, by forces and Berry phases, and PBEsol+U (U = 3.5 eV on Ru) perturbation theory for the electronic permittivity, at 0 K, in its magnetic order and averaged over that order's domains", "program": "dft", "known_error": "In our tests on magnetic insulators, nearly all with a U, PBEsol's electronic permittivity on its own structures was typically 17% above the measured one (17 crystals, whose mean errors ran from 5 to 40%), and in CrN, where it stood in as it does here, both permittivities were about 35% above those of one measured film, but no tested crystal had a moment on a 4d or 5d metal."}, "notes": ["The indices and the reflectance, at normal incidence, hold well below the gap and above the vibrations, and the polarisability is by Clausius and Mossotti's relation. A single permittivity is a mean over directions, and the single index and the reflectance follow from the mean electronic permittivity. The principal indices are listed lowest first, and the birefringence is their spread.", "Tensors have x along a and y in the plane of a and b, and a Born tensor is that of the atom at its site's listed position, with a row for each direction of the field. An element's sites are numbered in the structure's order.", "The listed frequencies are harmonic, at Γ and transverse, with each degenerate set given once. Stability away from Γ wasn't calculated.", "The remaining notes are on the crystal's structure and ground state.", "r²SCAN can choose the wrong magnetic order, or give one to a crystal that really has none."], "caution": "Some of these results are doubtful; see the notes after them.", "values": {"static_permittivity": 18.3, "electronic_permittivity": 6.21, "ionic_permittivity": 12.1, "refractive_index": 2.49, "principal_refractive_indices": [2.284, 2.521, 2.657], "birefringence": 0.373, "reflectance_below_the_gap": 0.183, "electronic_polarisability_Å3_per_formula_unit": 35.5, "static_permittivity_tensor": [[16.4, 0, 1.2], [0, 24.7, 0], [1.2, 0, 13.7]], "electronic_permittivity_tensor": [[6.25, 0, 0.32], [0, 7.06, 0], [0.32, 0, 5.32]], "born_charges_e": [{"site": "Lu1", "mean": 4.5, "tensor": [[4.86, 0, -0.2], [0, 3.49, 0], [-0.08, 0, 5.14]]}, {"site": "Lu2", "mean": 3.73, "tensor": [[3.02, 0, 0.79], [0, 4.22, 0], [0.02, 0, 3.95]]}, {"site": "Lu3", "mean": 3.88, "tensor": [[4.72, 0, -0.43], [0, 3.42, 0], [0.04, 0, 3.5]]}, {"site": "Ru", "mean": 4.07, "tensor": [[4.84, 0, 0.64], [0, 4.87, 0], [0.86, 0, 2.52]]}, {"site": "O1", "mean": -1.67, "tensor": [[-0.98, 0, 0.67], [0, -1.37, 0], [0.63, 0, -2.67]]}, {"site": "O2", "mean": -2.41, "tensor": [[-1.83, 0, -0.05], [0, -4.19, 0], [-0.14, 0, -1.21]]}, {"site": "O3", "mean": -2.54, "tensor": [[-2.47, -0.1, -0.25], [-0.32, -2.64, -0.21], [0.04, -0.07, -2.51]]}, {"site": "O4", "mean": -2.38, "tensor": [[-3.63, -0.03, -0.51], [-2.29, -1.71, -0.73], [-0.72, -0.02, -1.82]]}], "infrared_active_frequencies_cm-1": [87, 94, 112, 114, 132, 140, 177, 192, 215, 268, 290, 299, 308, 330, 333, 341, 377, 405, 420, 428, 474, 511, 516, 539, 578, 632, 763], "permittivity_that_each_adds": [2.01, 0.24, 0.35, 0.06, 0.02, 0.27, 0.06, 0.91, 0.75, 0.01, 0.06, 0.54, 1.16, 1.69, 0.46, 0.86, 0.07, 0.25, 0.82, 0.22, 0.12, 0.11, 0.0, 0.52, 0.05, 0.32, 0.13], "other_optical_frequencies_cm-1": [106, 106, 125, 148, 165, 166, 183, 204, 249, 282, 319, 347, 348, 367, 390, 397, 405, 427, 472, 478, 496, 528, 539, 557, 629, 710, 834], "highest_polar_longitudinal_frequency_cm-1": 798}, "structure": {"cell": {"a": 12.175, "b": 5.56, "c": 7.276, "beta": 107.69}, "sites": [["Lu", "2a", 0, 0, 0], ["Lu", "4i", 0.3015, 0, 0.1411], ["Lu", "4i", 0.3128, 0, 0.6732], ["Ru", "4h", 0, 0.2207, 0.5], ["O", "4i", 0.0018, 0, 0.2952], ["O", "4i", 0.4988, 0, 0.3203], ["O", "8j", 0.1524, 0.252, 0.072], ["O", "8j", 0.1669, 0.2515, 0.5865]], "relaxed_in": "r²SCAN", "starting_structure": "a guess, made by putting other elements into another crystal's structure, and relaxing or resizing it with learned potentials"}, "ground_state": {"method": "r²SCAN", "program": "dft", "energy_above_hull_meV_per_atom": 0, "magnetic_order": "antiferromagnetic"}, "notes_on_the_results": {"notes": ["Perturbation theory here doesn't take r²SCAN with spin, so the electronic permittivity is PBEsol+U's, on the same structure. HSE06 gave no electronic permittivity. The hybrid's run starts from a semilocal one with whole bands filled, and that did not reach self-consistency, as can happen where it has no gap. So PBEsol stood in for HSE06, with a U of 3.5 eV on Ru. In our tests PBEsol+U's value was 8 to 34% above HSE06's in seven magnets, and 81% in one with a narrow gap, so it doesn't compare well with another crystal's in HSE06.", "Of the 12.1 that the ions add to the mean permittivity, 2.01 comes from the vibration at 87 cm⁻¹ (kinetic energy 44% Lu, 37% Ru and 18% O), 1.69 from that at 330 cm⁻¹ (90% O) and 1.16 from that at 308 cm⁻¹ (81% O and 13% Ru). The polar vibrations' mean frequency, weighted by what each adds and taken over inverse squares, is 165 cm⁻¹.", "The lowest optical vibration's kinetic energy is 44% Lu, 37% Ru and 18% O, and the highest one's 99% O.", "With so narrow a gap the electronic permittivity can be far off.", "Whether it has a gap depends on its magnetic state, since it is a metal in at least one other that was tried.", "The structure's symmetry forbids piezoelectricity.", "For comparison, the crystal was relaxed again and calculated wholly in PBEsol, with a U of 3.5 eV on Ru. Its volume there is 0.3% smaller. Its gap on the k-mesh is then 1.33 eV. That gives a mean electronic permittivity of 6.97 and a static one of 17.4, with the lowest vibration at 91 cm⁻¹. That relaxation, and any run in PBEsol with phonons or Berry phases, count in this record's times, but not in its values.", "The remaining notes are on the crystal's structure and ground state.", "Without a U, the gap in r²SCAN of a compound with moments on an open d shell can be several times too narrow.", "The ground state leaves out spin–orbit coupling, which is strong on Ru, and can change or remove the moments, and with them the order and any gap."]}, "run_times": {"this_property": ["r²SCAN finite-difference Γ-point phonons with their ground state (38 atoms, 90 k-points, spin-polarised): 5.8 h on 16 vCPUs (AMD EPYC).", "r²SCAN single point with Berry-phase polarisation, 58 runs (38 atoms, 120 k-points, spin-polarised): 11 to 31 min each on 16 vCPUs (AMD EPYC), summing to 17 h.", "HSE06 single point (38 atoms, 18 k-points, spin-polarised): 1.7 min on 16 vCPUs (AMD EPYC).", "HSE06 DFPT permittivity and Born charges with their ground state, with its SCF unconverged, 2 runs (38 atoms, 18 k-points, spin-polarised): 6.2 to 8.9 min each on 32 vCPUs (AMD EPYC).", "PBEsol+U single point, 6 runs (38 atoms, spin-polarised): from 18 s to 2.2 min (both of those: 24 k-points) on 16 vCPUs (AMD EPYC), summing to 5.2 min.", "PBEsol+U search for the lowest filling of the orbitals (38 atoms, 8 k-points, spin-polarised, light settings): 6.3 min on 4 vCPUs (AMD EPYC).", "PBEsol+U single point with band energies, 4 runs (38 atoms, spin-polarised): from 58 s (90 k-points, bands at 29 k-points) to 2.1 min (100 k-points, bands at 91 k-points) on 16 vCPUs (AMD EPYC), summing to 6.9 min.", "PBEsol+U DFPT permittivity and Born charges with their ground state (38 atoms, 90 k-points, 144-point k-mesh for the field's response in a reduced basis, spin-polarised): 21 min on 32 vCPUs (AMD EPYC).", "PBEsol+U relaxation (38 atoms, 48 k-points, spin-polarised, 7 steps): 48 s on 16 vCPUs (AMD EPYC).", "PBEsol+U DFPT Γ-point phonons, permittivity and Born charges with their ground state (38 atoms, 60 k-points, further k-points of its own for the field's response, spin-polarised): 50 min on 16 vCPUs (AMD EPYC).", "Together these used 405 vCPU-hours."]}}